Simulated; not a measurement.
{"formula": "Cd8Te7Se", "space_group": "F-43m", "property": "dielectric response", "method": {"name": "r²SCAN perturbation theory for the field, and r²SCAN+rVV10 finite displacements for the vibrations, at 0 K", "program": "dft", "known_error": "In our tests against measurements, in r²SCAN, electronic permittivities of main-group and closed-shell compounds were typically 4% too high (65 crystals), and static ones under 20 were 4% off (85, mostly measured at room temperature)."}, "notes": ["In our tests on crystals that have gaps under 1.5 eV and no Pb or Bi, the electronic permittivity was up to 40% off.", "The indices and the reflectance, at normal incidence, hold well below the gap and above the vibrations, and the polarisability is by Clausius and Mossotti's relation.", "Tensors have x along a and y in the plane of a and b, and a Born tensor is that of the atom at its site's listed position, with a row for each direction of the field. An element's sites are numbered in the structure's order.", "The listed frequencies are harmonic, at Γ and transverse, with each degenerate set given once. Stability away from Γ wasn't calculated.", "The static permittivity is for a cell that keeps its shape, so it leaves out any part from a piezoelectric strain.", "The values leave out spin–orbit coupling.", "The remaining notes are on the crystal's structure and ground state.", "Without spin–orbit coupling, a narrow gap in r²SCAN+rVV10 of a compound of Sb, Te, Hg or Tl can be too wide as well as too narrow.", "With spin–orbit coupling a gap in r²SCAN+rVV10 is usually too narrow, so it needn't be nearer the real one than the gap without."], "caution": "Some of these results are doubtful; see the notes after them.", "structure": {"cell": {"a": 12.931}, "sites": [["Cd", "16e", 0.1254, 0.1254, 0.1254], ["Cd", "16e", 0.6201, 0.6201, 0.6201], ["Te", "4a", 0, 0, 0], ["Te", "24g", 0.5011, 0.25, 0.25], ["Se", "4b", 0.5, 0.5, 0.5]], "relaxed_in": "r²SCAN+rVV10", "starting_structure": "an ordered model of a disordered alloy, made by putting other elements into a structure from the Materials Project or the Crystallography Open Database and relaxing it with the learned potential PET-OMat"}, "values": {"static_permittivity": 10.5, "electronic_permittivity": 7.42, "ionic_permittivity": 3.06, "refractive_index": 2.72, "principal_refractive_indices": [2.725, 2.725, 2.725], "birefringence": 0.0, "reflectance_below_the_gap": 0.214, "electronic_polarisability_Å3_per_formula_unit": 88.0, "static_permittivity_tensor": [[10.5, 0, 0], [0, 10.5, 0], [0, 0, 10.5]], "electronic_permittivity_tensor": [[7.42, 0, 0], [0, 7.42, 0], [0, 0, 7.42]], "born_charges_e": [{"site": "Cd1", "mean": 2.19}, {"site": "Cd2", "mean": 2.27, "tensor": [[2.27, 0.03, 0.03], [0.03, 2.27, 0.03], [0.03, 0.03, 2.27]]}, {"site": "Te1", "mean": -2.2}, {"site": "Te2", "mean": -2.18, "tensor": [[-2.08, 0, 0], [0, -2.23, -0.04], [0, -0.04, -2.23]]}, {"site": "Se", "mean": -2.53}], "infrared_active_frequencies_cm-1": [27, 34, 110, 134, 141, 148, 152, 162], "permittivity_that_each_adds": [0.0, 0.0, 0.01, 0.08, 2.27, 0.34, 0.06, 0.31], "other_optical_frequencies_cm-1": [27, 27, 34, 107, 130, 131, 141, 147, 148, 152], "highest_polar_longitudinal_frequency_cm-1": 174}, "ground_state": {"method": "r²SCAN+rVV10", "program": "dft", "energy_above_hull_meV_per_atom": 7, "magnetic_order": "none"}, "notes_on_the_results": {"notes": ["The least direct gap is only 0.98 eV in r²SCAN, whose gaps are usually too narrow, so the electronic permittivity and the figures that follow from it may be too large. In our tests r²SCAN's ε∞ was 7% above measurement in GaAs, but 29% in Cu₂O, whose band edge has d states.", "Of the 3.06 that the ions add to the mean permittivity, 2.27 comes from the vibration at 141 cm⁻¹ (kinetic energy 53% Te and 47% Cd), 0.34 from that at 148 cm⁻¹ (54% Te and 46% Cd) and 0.31 from that at 162 cm⁻¹ (72% Se and 25% Cd). The polar vibrations' mean frequency, weighted by what each adds and taken over inverse squares, is 144 cm⁻¹.", "The lowest optical vibration's kinetic energy is 53% Cd and 47% Te, and the highest one's 72% Se and 25% Cd.", "The remaining notes are on the crystal's structure and ground state.", "The ground state's band edges weren't searched for again with spin–orbit coupling, so its gap with that may be too wide."]}, "run_times": {"this_property": ["r²SCAN+rVV10 finite-difference Γ-point phonons with their ground state (16 atoms, 4×4×4 k-mesh): 2.1 min on 16 vCPUs (AMD EPYC).", "r²SCAN DFPT permittivity and Born charges with their ground state (16 atoms, 4×4×4 k-mesh, 6×6×6 k-mesh for the density and further k-points of its own for the field's response): 2.7 min on 16 vCPUs (AMD EPYC).", "Together these used 76 vCPU-minutes."]}}